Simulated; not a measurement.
{"formula": "BaNiGe", "space_group": "Pnma", "property": "surface energy and work function", "of": {"face": "(1 0 0)", "termination": "BaGe, with Ni at 0.17 Å beneath it as cut"}, "method": {"name": "r²SCAN on a slab", "program": "dft", "known_error": "In our r²SCAN tests, work functions were 0.2 eV too low on average and up to 0.7 (37 faces of 16 crystals), and five elements' mean surface energies within 21% of measurement; compounds' are untested."}, "notes": ["The slab has no spin, so any moment that Ni would take up at the face is left out.", "The surface stress is rough: in our test on one face of a metal, it went from 0.8 to 1.9 N/m with the mesh and the thickness.", "The cut breaks 19.9 Ba–Ge (3.56 to 3.73 Å), 15.9 Ba–Ni (3.14 to 3.54 Å) and 4.0 Ba–Ba (3.88 Å) bonds per nm², for the two new faces together.", "The slab is bare and stoichiometric. A learned potential (PET-OMat) chose its cut and starting positions, from which r²SCAN relaxed it. A reconstruction may have been missed, and no other thickness was tried."], "structure": {"cell": {"a": 6.014, "b": 4.175, "c": 12.05}, "sites": [["Ba", "4c", 0.1184, 0.25, 0.1484], ["Ni", "4c", 0.0944, 0.25, 0.4594], ["Ge", "4c", 0.3716, 0.25, 0.8811]], "relaxed_in": "r²SCAN", "starting_structure": "a measured one from the Crystallography Open Database", "slab": {"atoms": 24, "thickness_A": 12.0, "surface_cell": {"a": 4.17, "b": 12.05, "gamma": 90.0}}}, "values": {"surface_energy_J_per_m2": 0.75, "work_function_eV": 2.7, "tensile_surface_stress_averaged_over_directions_N_per_m": 0.0, "outer_atoms_move_out_from_slab_middle_A": {"Ba": 0.05, "Ge": -0.2}}, "ground_state": {"method": "r²SCAN", "program": "dft", "energy_above_hull_meV_per_atom": 0, "magnetic_order": "none"}, "run_times": {"this_property": ["The learned potential PET-OMat, first guess at the structure, which DFT may not use (12 atoms): 13 s on 4 vCPUs (AMD EPYC).", "The learned potential PET-OMat, screening and relaxations of candidate slabs, 3 runs (at most 112 atoms): from 38 s (1 face) to 2.8 min (13 faces) on 16 vCPUs, summing to 4.5 min.", "r²SCAN relaxation in a fixed cell, 3 runs (cell with vacuum, 5 steps): from 35 s (12 atoms, 54 k-points) to 59 s (24 atoms, 27 k-points) on 16 vCPUs (AMD EPYC), summing to 2.4 min.", "r²SCAN single point (12 atoms, 117 k-points, cell with vacuum): 95 s on 4 vCPUs (AMD EPYC).", "r²SCAN single point, 5 runs: from 24 s (12 atoms, 715 k-points) to 56 s (24 atoms, 65 k-points, cell with vacuum) on 16 vCPUs (AMD EPYC), summing to 3.1 min.", "Together these used 2.8 vCPU-hours.", "These runs were for 3 cuts of its faces together."]}}